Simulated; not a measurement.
{"formula": "DyOF", "space_group": "R-3m", "property": "point defect", "of": {"defect": "N on O's site"}, "method": {"name": "HSE06 supercell at one k-point, with the atoms held where r²SCAN left them after a search in PBEsol, and corrected for its size", "program": "VASP 6.6.1, with our DFT code for the band gap and the permittivities, and pydefect 0.10.1 for the correction"}, "notes": ["Charges from +3 to −1 were calculated, in a supercell of 66 atoms whose images lie 10.0 Å apart. There, at one mean-value k-point, away from Γ, VASP relaxed 18 defect structures with PBEsol, and then, with r²SCAN, the best at each charge that the defect held. A relaxation stops, often at its first step in the second functional, once it is predicted to gain under 4 meV more in the first or 8 meV in the second, and that gain is counted. One that runs out of steps may have up to 50 meV left. The size correction (after Kumagai and Oba) uses a static permittivity of 11.8 to 12.5 by axis.", "The remaining notes are on the crystal's structure and ground state.", "Dy is calculated as trivalent, with its 4f electrons held in the core, so their moment and levels are left out. Its PAW file is pslibrary's, regenerated with an added f projector that was set by agreement with VASP.", "The gap in r²SCAN is usually too narrow, but the 4f levels that are left out, above all Pr's and Tb's, can really lie inside a wide gap, and make the real one narrower still."], "caution": "Some of these results are doubtful; see the notes after them.", "structure": {"cell": {"a": 3.789, "c": 18.845}, "sites": [["Dy", "6c", 0, 0, 0.2417], ["O", "6c", 0, 0, 0.1213], ["F", "6c", 0, 0, 0.3696]], "relaxed_in": "r²SCAN", "starting_structure": "a calculated one from the Materials Project"}, "values": {"host_band_gap_eV": 6.66, "stable_charges": [3, 2, 0, -1], "further_charges_may_be_stable": true, "transition_levels": [{"charges": "+3/+2", "above_valence_band_eV": 1.44, "below_conduction_band_eV": 5.22}, {"charges": "+2/0", "above_valence_band_eV": 2.21, "below_conduction_band_eV": 4.45}, {"charges": "0/-1", "above_valence_band_eV": 2.42, "below_conduction_band_eV": 4.25}]}, "ground_state": {"method": "r²SCAN", "program": "our DFT code", "energy_above_hull_meV_per_atom": 0, "magnetic_order_without_4f_moments": "none"}, "notes_on_the_results": {"notes": ["VASP then ran HSE06 on five of the defect's structures and on the perfect cell, with the atoms held. Those are the states that were stable in r²SCAN or might become so, and the hybrid hasn't tested any other charge. The valence-band top is the perfect cell's highest level, moved by r²SCAN's step from its k-point to the true top, and the gap of 6.7 eV is HSE06's by our DFT code. The 4f electrons of Dy are held in the core, so any band edge, level or trapping that they would bring is left out.", "As the Fermi level rises through the gap, the defect's charge goes from +3 to +2, then 0, then −1. (+3/+2) lies 1.44 eV above the valence-band top and 5.22 eV below the conduction-band bottom. (+2/0) lies 2.21 eV above the valence-band top and 4.45 eV below the conduction-band bottom. It takes more than one electron at once (negative U), and there the charge +1 lies 0.59 eV higher. (0/−1) lies 2.42 eV above the valence-band top and 4.25 eV below the conduction-band bottom.", "Counting from the valence-band top, the study from r²SCAN's energies, in the same gap, has (+3/+2) at 1.41 eV; (+2/0) at 2.02 eV; (0/−1) at 2.45 eV.", "At a charge of −1, it has 4 Dy at 2.21 Å and 3 F at 2.79 Å, where O had 4 Dy at 2.26 Å and 3 F at 2.71 Å. At a charge of 0, with one unpaired electron and 68% of the atoms' spin on one N, it has 4 Dy at 2.28 to 2.31 Å, 1 O at 2.68 Å and 3 F at 2.69 to 2.77 Å, where O had 4 Dy at 2.26 Å, 3 F at 2.71 Å and 1 O at 2.78 Å. At a charge of +2, with one unpaired electron and 80% of the atoms' spin on one N and one O, it has 1 O at 1.39 Å, 2 Dy at 2.34 to 2.37 Å and 3 F at 2.74 to 2.86 Å, where O had 4 Dy at 2.26 Å and 3 F at 2.71 Å (of which 2 Dy are now 2.52 to 2.57 Å away), and lies 0.4 Å off the site, and one O atom has moved 1.0 Å towards the defect's site. At a charge of +3, with two unpaired electrons and 86% of the atoms' spin on one N and one O, it has 1 O at 1.29 Å and 3 F at 2.64 to 2.72 Å, where O had 4 Dy at 2.26 Å and 3 F at 2.71 Å (of which 4 Dy are now 2.53 to 2.58 Å away), and one O atom has moved 1.3 Å towards the defect's site.", "At a charge of +3, HSE06 leaves a force of 1.2 eV/Å, net of any in the perfect cell, on an atom, so that state might gain up to some tenths of an eV by relaxing.", "No charge more positive than +3 was calculated, though it may reach one, so a level may be missing. Each charge's spin was chosen at a k-point that splits degenerate levels, and in PBEsol unless another came close there, so a higher one may be the true one. Only the nearest neighbours are listed, so longer bonds may be left out.", "HSE06 often makes so wide a gap too narrow, by a few tenths of an eV or, in the widest, by over 2 eV, so levels may lie further from one edge or both than is given, and one just inside the true gap may be missed."], "on_the_method": {"known_error": "Only two deep acceptors' levels were checked, which were 0.06 and 0.13 eV deeper than measured."}}, "run_times": {"this_property": ["Our DFT code, r²SCAN single point (6 atoms, 108 k-points): 5 s on 4 vCPUs (Intel Xeon).", "Our DFT code, HSE06 single point with band energies (6 atoms, 64 k-points, bands at 2 k-points): 18 s on 16 vCPUs (AMD EPYC).", "Our DFT code, r²SCAN single point with band energies (6 atoms, 256 k-points, bands at 4 k-points): 9 s on 4 vCPUs (AMD EPYC).", "Our DFT code, r²SCAN DFPT Γ-point phonons, permittivity and Born charges with their ground state (6 atoms, 108 k-points): 36 s on 4 vCPUs (AMD EPYC 9R45).", "pydefect, finite-size charge corrections, 24 runs: 2 to 4 s each on 4 vCPUs, summing to 61 s.", "Its runs, timed or not, include those on the perfect crystal, and the semilocal search for the defect's structures."]}}